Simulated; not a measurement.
{"series": "Guests on O's site in La2O3 (Ia-3)", "what_changes": "the guest", "about": "These values are gathered from the members' own records, and the series may have further members that aren't given here. A pair of members is compared in the methods that have both. The methods disagree on it if two put it in opposite orders, each by more than any stated margin, and it's otherwise too close to tell if one is within that margin. Signs are counted likewise. A percentage is null where the mean size is within the margin. Agreement between methods doesn't show that they're right.", "quantities": [{"quantity": "the acceptor level, at which it turns negative, in eV above the valence-band top", "methods_and_checks": ["Each member is one guest atom in a supercell at one k-point, corrected for the cell's size, and usually by a larger cell in r²SCAN, which in narrow gaps has four. With VASP its structures were searched for in PBEsol and relaxed in r²SCAN, with rVV10 where that is named. The hybrids HSE06 and DD-RSH-CAM, in our DFT code, start mainly from those and from each other's, and r²SCAN's levels are set against HSE06's band edges, so the three aren't independent. Spin–orbit coupling is left out. Where an element has several sites, members may be on different ones. A value that isn't settled is left out, and the members' own records have further doubts. On 104 measured levels r²SCAN was 14% of the gap off on average, which passed our mark. It missed on 3d metals on a site and in Ge. On 105 measured levels HSE06 was 13% of the gap off on average, which passed our mark. It missed on 3d metals on a site, on interstitials and in Ge. On 98 measured levels DD-RSH-CAM was 16% of the gap off on average, which passed our mark. It missed on 3d metals on a site, on interstitials, in Ge, on single acceptors, on interstitial hydrogen and on 3d metals. The tests of the method as it's run here weren't blind: the calculation, and our rules for which values count, were refined after results on those cases had been seen, though nothing was fitted to them. In earlier blind tests against measurement, all three passed our mark on hydrogen and missed it on single donors, and r²SCAN passed it on 3d metals and missed it on single acceptors. A level in the gap is never negative, so the tally of signs says nothing here."], "members": [{"member": "H", "note": "None is counted, though there may be one, in r²SCAN. It isn't settled in HSE06 and DD-RSH-CAM."}, {"member": "B", "note": "It is (+1/−1) in DD-RSH-CAM.", "r²SCAN": 4.16, "HSE06": 4.19, "DD-RSH-CAM": 5.25}, {"member": "C", "note": "It is (+1/−1) in HSE06.", "r²SCAN": 3.08, "HSE06": 3.17, "DD-RSH-CAM": 4.16}, {"member": "N", "r²SCAN": 2.2, "HSE06": 2.21, "DD-RSH-CAM": 3.31}, {"member": "Si", "note": "It is (0/−2) in each method.", "r²SCAN": 4.28, "HSE06": 4.38, "DD-RSH-CAM": 5.32}, {"member": "P", "note": "It is (+1/−1) in each method.", "r²SCAN": 3.17, "HSE06": 3.27, "DD-RSH-CAM": 4.22}, {"member": "S", "r²SCAN": 4.45, "HSE06": 4.55, "DD-RSH-CAM": 5.43}, {"member": "Cl", "note": "None is counted, though there may be one, in r²SCAN. It isn't settled in HSE06 and DD-RSH-CAM."}, {"member": "As", "note": "It is (+1/−1) in each method. It was also given starting structures that our other runs suggested, which other members may have lacked.", "r²SCAN": 3.12, "HSE06": 3.21, "DD-RSH-CAM": 4.14}, {"member": "Se", "r²SCAN": 4.43, "HSE06": 4.51, "DD-RSH-CAM": 5.4}, {"member": "Br", "note": "None is counted, though there may be one, in r²SCAN. It isn't settled in HSE06 and DD-RSH-CAM."}], "agreement": {"margin": 0.05, "all methods": {"on_each_member's_sign": {"agree": 8, "disagree": 0}, "on_each_pair's_order": {"agree": 25, "disagree": 0, "too_close_to_tell": 3}}, "HSE06 against r²SCAN": {"on_each_member's_sign": {"agree": 8, "disagree": 0}, "on_each_pair's_order": {"agree": 25, "disagree": 0, "too_close_to_tell": 3}, "mean_difference": 0.075, "mean_absolute_difference_as_percent_of_the_mean_size": 2.1, "mean_absolute_difference_in_changes_between_members_as_percent_of_their_mean_size": 3.9}, "DD-RSH-CAM against r²SCAN": {"on_each_member's_sign": {"agree": 8, "disagree": 0}, "on_each_pair's_order": {"agree": 25, "disagree": 0, "too_close_to_tell": 3}, "mean_difference": 1.04, "mean_absolute_difference_as_percent_of_the_mean_size": 28.9, "mean_absolute_difference_in_changes_between_members_as_percent_of_their_mean_size": 6.4}}}, {"quantity": "formation energy from the elements at 0 K, with the Fermi level in mid-gap, in eV", "methods_and_checks": ["The guest comes from its element at 0 K, and any atom that it replaces returns to its own, so no compound limits their chemical potentials. The Fermi level is in the middle of HSE06's gap, and each method has its own lowest charge there. The elements have r²SCAN's structures and magnetic orders in each method, but for weak moments and moves worth under 0.05 eV, and any change that r²SCAN found in a larger supercell is added in each. Unless it's noted otherwise, the r²SCAN and rev-vdW-DF2 values are VASP's, shifted by our DFT code's difference from it on single points in r²SCAN. The HSE06 value comes from the same code and supercells as its levels, with no dispersion forces. The rev-vdW-DF2 value comes from single points in VASP on r²SCAN's structures and spins, at each charge within 0.5 eV of the lowest in r²SCAN. HSE06's and rev-vdW-DF2's formation energies haven't been checked against measurements."], "members": [{"member": "H", "r²SCAN": 3.7, "HSE06": 3.44, "rev-vdW-DF2": 3.85}, {"member": "B", "note": "The charge in mid-gap is +4 in r²SCAN, +5 in HSE06, +4 in rev-vdW-DF2. The shift of VASP's values is 0.22 eV downwards.", "r²SCAN": 3.69, "HSE06": 3.0, "rev-vdW-DF2": 4.45}, {"member": "C", "note": "The shift of VASP's values is 0.25 eV downwards.", "r²SCAN": 7.2, "HSE06": 6.63, "rev-vdW-DF2": 7.69}, {"member": "N", "r²SCAN": 5.29, "rev-vdW-DF2": 5.09}, {"member": "F", "r²SCAN": -1.57, "rev-vdW-DF2": -1.25}, {"member": "Si", "note": "The shift of VASP's values is 0.25 eV downwards.", "r²SCAN": 3.49, "rev-vdW-DF2": 4.6}, {"member": "P", "note": "The charge in mid-gap is +5 in r²SCAN, +5 in HSE06, +1 in rev-vdW-DF2.", "r²SCAN": 5.18, "HSE06": 4.5, "rev-vdW-DF2": 5.29}, {"member": "S", "r²SCAN": 3.02, "HSE06": 2.85, "rev-vdW-DF2": 3.09}, {"member": "Cl", "r²SCAN": 1.62, "HSE06": 1.53, "rev-vdW-DF2": 1.78}, {"member": "As", "note": "It was also given starting structures that our other runs suggested, which other members may have lacked.", "r²SCAN": 5.61, "HSE06": 5.38, "rev-vdW-DF2": 5.68}, {"member": "Se", "r²SCAN": 3.79, "HSE06": 3.63, "rev-vdW-DF2": 3.94}, {"member": "Br", "r²SCAN": 2.94, "HSE06": 2.74, "rev-vdW-DF2": 3.17}], "agreement": {"margin": 0.1, "all methods": {"on_each_member's_sign": {"agree": 12, "disagree": 0}, "on_each_pair's_order": {"agree": 58, "disagree": 6, "too_close_to_tell": 2}}, "rev-vdW-DF2 against r²SCAN": {"on_each_member's_sign": {"agree": 12, "disagree": 0}, "on_each_pair's_order": {"agree": 58, "disagree": 4, "too_close_to_tell": 4}, "mean_difference": 0.285, "mean_absolute_difference_as_percent_of_the_mean_size": 8.1, "mean_absolute_difference_in_changes_between_members_as_percent_of_their_mean_size": 15.5}, "HSE06 against r²SCAN": {"on_each_member's_sign": {"agree": 9, "disagree": 0}, "on_each_pair's_order": {"agree": 32, "disagree": 0, "too_close_to_tell": 4}, "mean_difference": -0.339, "mean_absolute_difference_as_percent_of_the_mean_size": 8.3, "mean_absolute_difference_in_changes_between_members_as_percent_of_their_mean_size": 13.9}}}, {"quantity": "its charge with the Fermi level in mid-gap", "methods_and_checks": ["Each member is one guest atom in a supercell at one k-point, corrected for the cell's size, and usually by a larger cell in r²SCAN, which in narrow gaps has four. With VASP its structures were searched for in PBEsol and relaxed in r²SCAN, with rVV10 where that is named. The hybrids HSE06 and DD-RSH-CAM, in our DFT code, start mainly from those and from each other's, and r²SCAN's levels are set against HSE06's band edges, so the three aren't independent. Spin–orbit coupling is left out. Where an element has several sites, members may be on different ones. A value that isn't settled is left out, and the members' own records have further doubts. On 104 measured levels r²SCAN was 14% of the gap off on average, which passed our mark. It missed on 3d metals on a site and in Ge. On 105 measured levels HSE06 was 13% of the gap off on average, which passed our mark. It missed on 3d metals on a site, on interstitials and in Ge. On 98 measured levels DD-RSH-CAM was 16% of the gap off on average, which passed our mark. It missed on 3d metals on a site, on interstitials, in Ge, on single acceptors, on interstitial hydrogen and on 3d metals. The tests of the method as it's run here weren't blind: the calculation, and our rules for which values count, were refined after results on those cases had been seen, though nothing was fitted to them. In earlier blind tests against measurement, all three passed our mark on hydrogen and missed it on single donors, and r²SCAN passed it on 3d metals and missed it on single acceptors. In the tallies, a charge of 0 or two equal charges count as too close to tell."], "members": [{"member": "H", "r²SCAN": 1.0, "HSE06": 1.0, "DD-RSH-CAM": 1.0}, {"member": "B", "r²SCAN": 4.0, "HSE06": 5.0, "DD-RSH-CAM": 5.0}, {"member": "C", "r²SCAN": 4.0, "HSE06": 4.0, "DD-RSH-CAM": 4.0}, {"member": "N", "r²SCAN": -1.0}, {"member": "F", "r²SCAN": 1.0}, {"member": "Si", "r²SCAN": 5.0}, {"member": "P", "r²SCAN": 5.0, "HSE06": 5.0, "DD-RSH-CAM": 5.0}, {"member": "S", "r²SCAN": 0.0, "HSE06": 0.0, "DD-RSH-CAM": 0.0}, {"member": "Cl", "r²SCAN": 1.0, "HSE06": 1.0, "DD-RSH-CAM": 1.0}, {"member": "As", "note": "It was also given starting structures that our other runs suggested, which other members may have lacked.", "r²SCAN": 1.0, "HSE06": 1.0, "DD-RSH-CAM": 5.0}, {"member": "Se", "r²SCAN": 0.0, "HSE06": 0.0, "DD-RSH-CAM": 0.0}, {"member": "Br", "r²SCAN": 1.0, "HSE06": 1.0, "DD-RSH-CAM": 1.0}], "agreement": {"all methods": {"on_each_member's_sign": {"agree": 7, "disagree": 0, "too_close_to_tell": 2}, "on_each_pair's_order": {"agree": 24, "disagree": 1, "too_close_to_tell": 11}}, "HSE06 against r²SCAN": {"on_each_member's_sign": {"agree": 7, "disagree": 0, "too_close_to_tell": 2}, "on_each_pair's_order": {"agree": 27, "disagree": 0, "too_close_to_tell": 9}, "mean_difference": 0.111, "mean_absolute_difference_as_percent_of_the_mean_size": 5.9, "mean_absolute_difference_in_changes_between_members_as_percent_of_their_mean_size": 10.5}, "DD-RSH-CAM against r²SCAN": {"on_each_member's_sign": {"agree": 7, "disagree": 0, "too_close_to_tell": 2}, "on_each_pair's_order": {"agree": 24, "disagree": 1, "too_close_to_tell": 11}, "mean_difference": 0.556, "mean_absolute_difference_as_percent_of_the_mean_size": 29.4, "mean_absolute_difference_in_changes_between_members_as_percent_of_their_mean_size": 50.0}}}, {"quantity": "the distance from the guest to its nearest atom at that charge, in Å", "methods_and_checks": ["It is VASP's, in the first supercell, after a search in PBEsol, and wasn't checked against measurement. Each functional relaxes from the last one's structure, and stops once it's predicted to gain under 8 meV more (16 in r²SCAN, after its first step), so distances may be a few hundredths of an Å off its own minimum, or still the last one's."], "members": [{"member": "H", "r²SCAN": 2.5}, {"member": "B"}, {"member": "C"}, {"member": "N", "r²SCAN": 2.38}, {"member": "F", "r²SCAN": 2.51}, {"member": "Si"}, {"member": "P"}, {"member": "S", "r²SCAN": 2.68}, {"member": "Cl", "r²SCAN": 2.73}, {"member": "As", "note": "It was also given starting structures that our other runs suggested, which other members may have lacked.", "r²SCAN": 1.92}, {"member": "Se", "r²SCAN": 2.76}, {"member": "Br", "r²SCAN": 2.81}]}, {"quantity": "the donor level, at which it stops being positive, in eV below the conduction-band bottom", "methods_and_checks": ["Each member is one guest atom in a supercell at one k-point, corrected for the cell's size, and usually by a larger cell in r²SCAN, which in narrow gaps has four. With VASP its structures were searched for in PBEsol and relaxed in r²SCAN, with rVV10 where that is named. The hybrids HSE06 and DD-RSH-CAM, in our DFT code, start mainly from those and from each other's, and r²SCAN's levels are set against HSE06's band edges, so the three aren't independent. Spin–orbit coupling is left out. Where an element has several sites, members may be on different ones. A value that isn't settled is left out, and the members' own records have further doubts. On 104 measured levels r²SCAN was 14% of the gap off on average, which passed our mark. It missed on 3d metals on a site and in Ge. On 105 measured levels HSE06 was 13% of the gap off on average, which passed our mark. It missed on 3d metals on a site, on interstitials and in Ge. On 98 measured levels DD-RSH-CAM was 16% of the gap off on average, which passed our mark. It missed on 3d metals on a site, on interstitials, in Ge, on single acceptors, on interstitial hydrogen and on 3d metals. The tests of the method as it's run here weren't blind: the calculation, and our rules for which values count, were refined after results on those cases had been seen, though nothing was fitted to them. In earlier blind tests against measurement, all three passed our mark on hydrogen and missed it on single donors, and r²SCAN passed it on 3d metals and missed it on single acceptors. A level in the gap is never negative, so the tally of signs says nothing here."], "members": [{"member": "B", "note": "It is (+2/0) in r²SCAN. It is (+1/−1) in DD-RSH-CAM.", "r²SCAN": 0.98, "HSE06": 0.83, "DD-RSH-CAM": 0.97}, {"member": "C", "note": "It is (+1/−1) in HSE06. It is (+2/0) in DD-RSH-CAM.", "r²SCAN": 1.92, "HSE06": 1.77, "DD-RSH-CAM": 2.08}, {"member": "N", "note": "It is (+2/0) in each method.", "r²SCAN": 3.21, "HSE06": 3.07, "DD-RSH-CAM": 3.39}, {"member": "P", "note": "It is (+1/−1) in each method.", "r²SCAN": 1.75, "HSE06": 1.67, "DD-RSH-CAM": 2.0}, {"member": "S", "note": "It is (+2/0) in each method.", "r²SCAN": 3.22, "HSE06": 3.16, "DD-RSH-CAM": 3.49}, {"member": "As", "note": "It is (+1/−1) in each method. It was also given starting structures that our other runs suggested, which other members may have lacked.", "r²SCAN": 1.81, "HSE06": 1.73, "DD-RSH-CAM": 2.08}, {"member": "Se", "note": "It is (+2/0) in each method.", "r²SCAN": 3.1, "HSE06": 3.03, "DD-RSH-CAM": 3.39}], "agreement": {"margin": 0.05, "all methods": {"on_each_member's_sign": {"agree": 7, "disagree": 0}, "on_each_pair's_order": {"agree": 18, "disagree": 0, "too_close_to_tell": 3}}, "HSE06 against r²SCAN": {"on_each_member's_sign": {"agree": 7, "disagree": 0}, "on_each_pair's_order": {"agree": 18, "disagree": 0, "too_close_to_tell": 3}, "mean_difference": -0.104, "mean_absolute_difference_as_percent_of_the_mean_size": 4.6, "mean_absolute_difference_in_changes_between_members_as_percent_of_their_mean_size": 4.5}, "DD-RSH-CAM against r²SCAN": {"on_each_member's_sign": {"agree": 7, "disagree": 0}, "on_each_pair's_order": {"agree": 18, "disagree": 0, "too_close_to_tell": 3}, "mean_difference": 0.201, "mean_absolute_difference_as_percent_of_the_mean_size": 8.9, "mean_absolute_difference_in_changes_between_members_as_percent_of_their_mean_size": 11.1}}}]}